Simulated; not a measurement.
{"series": "A surface atom hands back one end group and leaves with two (the surface: Ge(111), with one H on each top Ge atom; the site: 1; the atom's end groups: H₂F; the atom's bonds to the solid: 1; the added atom: Ge)", "what_changes": "the group that moves", "about": "These values are gathered from the members' own records, and the series may have further members that aren't given here. A pair of members is compared in the methods that have both. The methods disagree on it if two put it in opposite orders, each by more than any stated margin, and it's otherwise too close to tell if one is within that margin. Signs are counted likewise. A percentage is null where the mean size is within the margin. Agreement between methods doesn't show that they're right.", "quantities": [{"quantity": "the largest rise on the whole way from the reactants to the products, any desorption included, in eV", "methods_and_checks": ["Plane-wave PAW DFT on slabs in VASP 6.6.1, with no zero-point terms. A learned potential proposed the structures, r²SCAN+rVV10 converged them, and any other method is a single point on those. Against seven measured activation energies of eliminations from silanes, halodisilanes and germanes in the gas, r²SCAN+rVV10 with zero-point terms was off by 0.18 eV on average (8%), and missed our mark on the changes between like reactions (0.28 eV off, or about 100% of their mean size). On those molecules ωB97M-V (7%) and CCSD(T) (5%) met our marks. Taking SiF₂, SiCl₂, GeCl₂ or GeBr₂ out of a whole dimer on a perfect (100) terrace needed about twice the energy that their measured desorption temperatures imply (2.1 eV or 93% more, for an assumed prefactor of 10¹⁴ per second), which missed our mark, so a real face probably loses them by another route. These checks, and any counts of repeated searches, are from calculations in our DFT code, another code. The quickest 26 of 28 steps that were searched afresh in both codes had the same sort of outcome, though in one a search found only a part of the path. Their r²SCAN+rVV10 barriers and other energies differed by a mean 0.018 eV (under 2%), and by at most 0.05 eV but for two reaction energies (0.13 and 0.28 eV), whose searches probably found different products. The other 2 weren't compared. RPBE has no dispersion term, so can put a state that dispersion binds, as it does a large adsorbed molecule, far too high. The methods' agreement is therefore also counted without it. A value “on a cluster” is a hybrid's on the slab, corrected to the named method on a cluster that is cut from it, and so isn't independent of that hybrid's."], "members": [{"member": "F", "r²SCAN+rVV10": 2.4, "CCSD(T) on a cluster": 2.35, "HSE06-D3(BJ)": 2.47, "rev-vdW-DF2": 2.17, "RPBE": 1.74, "ωB97M-V on a cluster": 2.23}, {"member": "H", "r²SCAN+rVV10": 1.79, "CCSD(T) on a cluster": 1.82, "HSE06-D3(BJ)": 1.84, "rev-vdW-DF2": 1.52, "RPBE": 1.53, "ωB97M-V on a cluster": 1.78}], "agreement": {"margin": 0.03, "all methods but CCSD(T) on a cluster and RPBE and ωB97M-V on a cluster": {"on_each_member's_sign": {"agree": 2, "disagree": 0}, "on_each_pair's_order": {"agree": 1, "disagree": 0}}, "all methods": {"on_each_member's_sign": {"agree": 2, "disagree": 0}, "on_each_pair's_order": {"agree": 1, "disagree": 0}}, "HSE06-D3(BJ) against r²SCAN+rVV10": {"on_each_member's_sign": {"agree": 2, "disagree": 0}, "on_each_pair's_order": {"agree": 1, "disagree": 0}, "mean_difference": 0.06, "mean_absolute_difference_as_percent_of_the_mean_size": 2.9, "mean_absolute_difference_in_changes_between_members_as_percent_of_their_mean_size": 3.3}, "rev-vdW-DF2 against r²SCAN+rVV10": {"on_each_member's_sign": {"agree": 2, "disagree": 0}, "on_each_pair's_order": {"agree": 1, "disagree": 0}, "mean_difference": -0.25, "mean_absolute_difference_as_percent_of_the_mean_size": 11.9, "mean_absolute_difference_in_changes_between_members_as_percent_of_their_mean_size": 6.6}, "CCSD(T) on a cluster against r²SCAN+rVV10": {"on_each_member's_sign": {"agree": 2, "disagree": 0}, "on_each_pair's_order": {"agree": 1, "disagree": 0}, "mean_difference": -0.01, "mean_absolute_difference_as_percent_of_the_mean_size": 1.9, "mean_absolute_difference_in_changes_between_members_as_percent_of_their_mean_size": 13.1}, "RPBE against r²SCAN+rVV10": {"on_each_member's_sign": {"agree": 2, "disagree": 0}, "on_each_pair's_order": {"agree": 1, "disagree": 0}, "mean_difference": -0.46, "mean_absolute_difference_as_percent_of_the_mean_size": 22.0, "mean_absolute_difference_in_changes_between_members_as_percent_of_their_mean_size": 65.6}, "ωB97M-V on a cluster against r²SCAN+rVV10": {"on_each_member's_sign": {"agree": 2, "disagree": 0}, "on_each_pair's_order": {"agree": 1, "disagree": 0}, "mean_difference": -0.09, "mean_absolute_difference_as_percent_of_the_mean_size": 4.3, "mean_absolute_difference_in_changes_between_members_as_percent_of_their_mean_size": 26.2}}}, {"quantity": "the reaction energy, in eV", "methods_and_checks": ["Plane-wave PAW DFT on slabs in VASP 6.6.1, with no zero-point terms. A learned potential proposed the structures, r²SCAN+rVV10 converged them, and any other method is a single point on those. Against seven measured activation energies of eliminations from silanes, halodisilanes and germanes in the gas, r²SCAN+rVV10 with zero-point terms was off by 0.18 eV on average (8%), and missed our mark on the changes between like reactions (0.28 eV off, or about 100% of their mean size). On those molecules ωB97M-V (7%) and CCSD(T) (5%) met our marks. Taking SiF₂, SiCl₂, GeCl₂ or GeBr₂ out of a whole dimer on a perfect (100) terrace needed about twice the energy that their measured desorption temperatures imply (2.1 eV or 93% more, for an assumed prefactor of 10¹⁴ per second), which missed our mark, so a real face probably loses them by another route. These checks, and any counts of repeated searches, are from calculations in our DFT code, another code. The quickest 26 of 28 steps that were searched afresh in both codes had the same sort of outcome, though in one a search found only a part of the path. Their r²SCAN+rVV10 barriers and other energies differed by a mean 0.018 eV (under 2%), and by at most 0.05 eV but for two reaction energies (0.13 and 0.28 eV), whose searches probably found different products. The other 2 weren't compared. RPBE has no dispersion term, so can put a state that dispersion binds, as it does a large adsorbed molecule, far too high. The methods' agreement is therefore also counted without it. A value “on a cluster” is a hybrid's on the slab, corrected to the named method on a cluster that is cut from it, and so isn't independent of that hybrid's."], "members": [{"member": "F", "r²SCAN+rVV10": 2.4, "CCSD(T) on a cluster": 2.35, "HSE06-D3(BJ)": 2.47, "rev-vdW-DF2": 2.17, "RPBE": 1.74, "ωB97M-V on a cluster": 2.23}, {"member": "H", "r²SCAN+rVV10": 1.79, "CCSD(T) on a cluster": 1.71, "HSE06-D3(BJ)": 1.84, "rev-vdW-DF2": 1.52, "RPBE": 1.11, "ωB97M-V on a cluster": 1.6}], "agreement": {"margin": 0.03, "all methods but CCSD(T) on a cluster and RPBE and ωB97M-V on a cluster": {"on_each_member's_sign": {"agree": 2, "disagree": 0}, "on_each_pair's_order": {"agree": 1, "disagree": 0}}, "all methods": {"on_each_member's_sign": {"agree": 2, "disagree": 0}, "on_each_pair's_order": {"agree": 1, "disagree": 0}}, "HSE06-D3(BJ) against r²SCAN+rVV10": {"on_each_member's_sign": {"agree": 2, "disagree": 0}, "on_each_pair's_order": {"agree": 1, "disagree": 0}, "mean_difference": 0.06, "mean_absolute_difference_as_percent_of_the_mean_size": 2.9, "mean_absolute_difference_in_changes_between_members_as_percent_of_their_mean_size": 3.3}, "rev-vdW-DF2 against r²SCAN+rVV10": {"on_each_member's_sign": {"agree": 2, "disagree": 0}, "on_each_pair's_order": {"agree": 1, "disagree": 0}, "mean_difference": -0.25, "mean_absolute_difference_as_percent_of_the_mean_size": 11.9, "mean_absolute_difference_in_changes_between_members_as_percent_of_their_mean_size": 6.6}, "CCSD(T) on a cluster against r²SCAN+rVV10": {"on_each_member's_sign": {"agree": 2, "disagree": 0}, "on_each_pair's_order": {"agree": 1, "disagree": 0}, "mean_difference": -0.065, "mean_absolute_difference_as_percent_of_the_mean_size": 3.1, "mean_absolute_difference_in_changes_between_members_as_percent_of_their_mean_size": 4.9}, "RPBE against r²SCAN+rVV10": {"on_each_member's_sign": {"agree": 2, "disagree": 0}, "on_each_pair's_order": {"agree": 1, "disagree": 0}, "mean_difference": -0.67, "mean_absolute_difference_as_percent_of_the_mean_size": 32.0, "mean_absolute_difference_in_changes_between_members_as_percent_of_their_mean_size": 3.3}, "ωB97M-V on a cluster against r²SCAN+rVV10": {"on_each_member's_sign": {"agree": 2, "disagree": 0}, "on_each_pair's_order": {"agree": 1, "disagree": 0}, "mean_difference": -0.18, "mean_absolute_difference_as_percent_of_the_mean_size": 8.6, "mean_absolute_difference_in_changes_between_members_as_percent_of_their_mean_size": 3.3}}}]}